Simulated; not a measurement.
{"formula": "NbP4O12", "space_group": "C2/c", "property": "magnetic ground state among collinear orders", "method": {"name": "r²SCAN", "program": "dft", "known_error": "On insulators without a U in our tests, it told rightly whether a magnet has a net moment or is an antiferromagnet in 124 of 135, missed measured ordered moments by 0.4 μB on average, and gave an order to 9 of 22 that really have none. Its competing phases and elements may have used one too. Put on one zero, their energies agreed within 0.13 meV per atom in nine of ten, but about one magnetic run in fifty ended in another state."}, "notes": ["The moments are spins alone, and a site's is that within a sphere whose radius is about 0.4 of its atom's shortest bond. That holds only a third to three quarters of a 4d or 5d ion's spin."], "caution": "Some of these results are doubtful; see the notes after them.", "values": {"magnetic_order": "antiferromagnetic", "kind_of_order_is_decided_in_this_method": false, "net_moment_μB_per_formula_unit": 0.0, "site_moments_μB": {"Nb": [0.47, -0.47]}, "list_of_orders": [{"order": "the ground state's order (spins opposed in all of the Nb–Nb pairs at 5.26 Å and all at 6.45 Å)", "energy_meV_per_magnetic_atom": -0.5}, {"order": "spins opposed in all of the Nb–Nb pairs at 5.26 Å and half at 6.45 Å", "energy_meV_per_magnetic_atom": -0.4}, {"order": "spins opposed in all of the Nb–Nb pairs at 5.26 Å and none at 6.45 Å", "energy_meV_per_magnetic_atom": -0.3}, {"order": "spins opposed in half of the Nb–Nb pairs at 5.26 Å and half at 6.45 Å", "energy_meV_per_magnetic_atom": -0.2}, {"order": "parallel spins", "energy_meV_per_magnetic_atom": 0}]}, "structure": {"cell": {"a": 12.142, "b": 8.369, "c": 10.355, "beta": 121.42}, "sites": [["Nb", "4e", 0, 0.0547, 0.25], ["P", "8f", -0.0004, 0.2638, 0.9729], ["P", "8f", 0.2009, 0.4844, 0.1871], ["O", "8f", 0.0249, 0.2327, 0.4017], ["O", "8f", 0.0281, 0.1245, 0.9058], ["O", "8f", 0.1177, 0.3847, 0.0329], ["O", "8f", 0.1133, 0.3615, 0.6603], ["O", "8f", 0.1856, 0.0431, 0.3251], ["O", "8f", 0.2293, 0.4024, 0.3247]], "relaxed_in": "r²SCAN", "starting_structure": "a calculated one from the Alexandria database"}, "ground_state": {"method": "r²SCAN", "program": "dft", "energy_above_hull_meV_per_atom": 16}, "notes_on_the_results": {"notes": ["By their coarse meshes of k-points, the list's energies can be several meV off.", "The lowest orders that were compared lie within 1 meV per magnetic atom of each other, so in this method the crystal would order only below about 10 K, if at all, unless other pairs of spins couple more strongly.", "Learned potentials relaxed some other structures of this formula and put them higher, and DFT didn't calculate them, so one may still be lower.", "The magnetic order is undecided, since the lowest states are too close to rank with confidence. One of them has a net moment of 1.0 μB per formula unit, and the values are for another. Spins are opposed in all of the Nb–Nb pairs at 5.26 Å and in all at 6.45 Å. The spins form alternating (001) layers, 4.4 Å apart.", "This is the lowest state found from 11 collinear starts. The list's distances and energies, per Nb, are from rougher runs with fewer k-points, on the structure relaxed from parallel spins. With the full k-points, and relaxed only where that promised a gain, this state lies 0.5 meV per Nb below parallel spins. Relaxing this order promised next to no gain, so its structure is the one to which the parallel start relaxed. The gap depends on the order: in r²SCAN and on the same k-points, another state, with a net moment of 1.0 μB per formula unit, has a gap that is 0.20 eV narrower. The list leaves out further states, from −0.2 up.", "Without a U, the gap in r²SCAN of a compound with moments on an open d shell can be several times too narrow."]}}